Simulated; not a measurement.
{"formula": "C6H7N3O3", "space_group": "P2_12_12_1", "property": "doping limits", "method": {"name": "r²SCAN+rVV10 supercells of the charged native defects, at one k-point, corrected for their size, and set against HSE06's band edges", "program": "VASP 6.6.1, with our DFT code for the band edges and the permittivity, and pydefect 0.10.1 for the correction", "known_error": "Where two crystals' limits differed by 0.75 eV or more, the one with the lower value had reached the higher measured carrier density in 26 of 26 p-type pairs, mostly against three oxides, and 36 of 47 n-type ones, and in wide gaps the limits can be too hopeful by 0.7 eV or more."}, "notes": ["A limit is the Fermi level at which the first of these native defects costs nothing, and says nothing of whether a dopant dissolves or is shallow.", "The remaining notes are on the crystal's structure and ground state.", "In a crystal of molecules, the gap in r²SCAN+rVV10 was typically 35 to 45% narrower than by G₀W₀ in our tests."], "caution": "The crystal's structure or ground state is in some doubt; see the notes after the results.", "values": {"host_band_gap_eV": 5.21, "p_type_limit_above_valence_band_eV": null, "n_type_limit_below_conduction_band_eV": null, "growth_for_these_limits": "the only one that competing phases leave", "are_only_lower_bounds": true}, "structure": {"cell": {"a": 5.675, "b": 7.044, "c": 17.011}, "sites": [["C", "4a", 0.0541, 0.0091, 0.1188], ["C", "4a", 0.0587, 0.1445, 0.1883], ["C", "4a", 0.0552, 0.8134, 0.4147], ["C", "4a", 0.14, 0.228, 0.808], ["C", "4a", 0.1767, 0.6575, 0.27], ["C", "4a", 0.1949, 0.1344, 0.8857], ["H", "4a", -0.0033, 0.9101, 0.461], ["H", "4a", 0.008, 0.1571, 0.7724], ["H", "4a", 0.0538, 0.3836, 0.3714], ["H", "4a", 0.0653, 0.1743, 0.9301], ["H", "4a", 0.2024, 0.1196, 0.2293], ["H", "4a", 0.1777, 0.6366, 0.2069], ["H", "4a", 0.2326, 0.9691, 0.1015], ["O", "4a", 0.0514, 0.6227, 0.4423], ["O", "4a", 0.1055, 0.3219, 0.148], ["O", "4a", 0.1265, 0.4304, 0.8097], ["N", "4a", -0.0277, 0.2234, 0.5324], ["N", "4a", 0.1011, 0.8298, 0.9241], ["N", "4a", 0.1868, 0.9266, 0.8715]], "relaxed_in": "r²SCAN+rVV10", "starting_structure": "a measured one from the Crystallography Open Database"}, "ground_state": {"method": "r²SCAN+rVV10", "program": "our DFT code", "energy_above_hull_meV_per_atom": 459, "magnetic_order": "none"}, "notes_on_the_results": {"notes": ["The limits are from vacancies of C, H, O and N; interstitial C, H, O and N; the antisites C on H, C on O, C on N, H on C, H on O, H on N, O on C, O on H, O on N, N on C, N on H and N on O. Of the sites of C and H, only three each were calculated. Net charges are in brackets, with any spin. The elements' usual charges are no guide here, so each is taken with its electrons paired at growing charges of both signs, up to one that is too great for it, and beyond 4 only as far as its ions' full charges lead. Unpaired electrons are tried where one of those states has a level for them. A listed state needn't be the defect's stable one anywhere in the gap, and at a high charge may include carriers that the host traps beside it. A defect that rebuilds its bonds in a way that wasn't calculated may cost less, which would make a limit too hopeful. The supercell has 152 atoms, and its images lie 9.0 Å apart. There, at one mean-value k-point, away from Γ, VASP relaxed 484 defect structures with PBEsol, and then, with r²SCAN+rVV10, each defect's best at each charge that it held. A relaxation stops, often at its first step in the second functional, once it is predicted to gain under 4 meV more in the first or 8 meV in the second, and that gain is counted. One that runs out of steps may have up to 50 meV left. The size correction (after Kumagai and Oba) uses a static permittivity taken as 2.8 to 3.1 by axis. In our DFT code's perturbation theory with r²SCAN a polar vibration is too near zero in frequency to fix the permittivity, and that vibration is taken as real and very soft.", "Aligned by the mean electrostatic potential, HSE06's valence-band top lies 0.64 eV below r²SCAN+rVV10's, and its conduction-band bottom 0.54 eV above r²SCAN+rVV10's, whose gap is 4.04 eV with the supercell's settings. HSE06 can make a gap this wide too narrow, and both limits too hopeful. In our tests the limits were up to 0.7 eV too hopeful in main-group oxides and nitrides, and the gaps fell shortest in salts, while those of titanates and a tantalate were about right. The chemical potentials are bounded by the crystal's competing phases, calculated in our DFT code with r²SCAN+rVV10 at 0 K, and by H₂, N₂ and O₂ at 1000 K and 1 bar, with free energies from CODATA and the NIST-JANAF tables. Any lower form of its own formula is ignored. These energies put the crystal 458 meV per atom above its competing phases of other formulas, so it is taken as level with them, which narrows the chemical potentials' range or fixes them. No growth is in equilibrium with so unstable a crystal. Its own atoms' chemical potentials are on average 0.46 eV higher than those that are used, and one element's may be many times that, which could shift a limit either way.", "p-type limit: not settled, since the atoms didn't settle around one form of interstitial H (+), H on C (+) and one form of N on O (+), which might pin first. The structures that did settle put it at 1.70 eV or more, counted from the valence-band top into the gap. With the Fermi level at that value, the N vacancy (+) costs nothing. This is with chemical potentials, counted from the elements at 0 K, of 0.00 eV for C, −0.59 eV for H, −2.23 eV for O and −0.03 eV for N, in equilibrium with elemental C, solid C₃H₃O₃N₃ from the Materials Project, solid NH₄CH₂O₂N from the Materials Project and solid NH₄HCO₃ from the Materials Project. By these energies the crystal can't form from H₂, N₂ and O₂ at 1000 K and 1 bar (−0.71 eV for H, −1.03 eV for N and −1.10 eV for O).", "In that growth, with the Fermi level at the valence-band top, the formation energies, in the order in which the donors would pin it, are −1.70 eV for the N vacancy (+), −0.79 eV for H on O (+), −0.45 eV for N on C (+), −0.42 eV for O on H (+), −0.28 eV for interstitial H (+), −0.27 eV for N on O (+), −0.13 eV for the H vacancy (+), 0.09 eV for H on N (+, spin 1/2), 0.22 eV for H on N (2+), 0.70 eV for C on N (+), 1.07 eV for O on N (+), 1.31 eV for interstitial N (+), 2.91 eV for C on O (2+), 2.37 eV for C on O (+, spin 1/2), 2.62 eV for interstitial O (+, spin 1/2) and 3.80 eV for C on H (+). Where a defect costs more at a greater charge, by these energies it never takes that charge with the Fermi level in the gap. For interstitial C (2+), a lower form of interstitial N (+), a lower form of C on H (+) and a lower form of C on N (+) there is only a rough estimate from PBEsol, by which each would pin the Fermi level later. Around the N vacancy (+), one C atom nearby moves 1.0 Å away from the site, and then has 1 H at 1.09 Å, while one other C atom moves 0.5 Å.", "n-type limit: not settled, since a calculation gave no energy for interstitial O (2−) and the atoms didn't settle around the N vacancy (−) and one form of H on C (−), which might pin first. The structures that did settle put it at 2.16 eV or more, counted from the conduction-band bottom into the gap. With the Fermi level at that value, C on N (−) costs nothing. This is in the same growth.", "In that growth, with the Fermi level at the conduction-band bottom, the formation energies, in the order in which the acceptors would pin it, are −2.16 eV for C on N (−), −1.94 eV for O on N (−), −1.92 eV for N on C (−), −1.48 eV for interstitial H (−), −1.38 eV for H on O (−), −1.35 eV for H on C (−), −3.89 eV for the N vacancy (3−, spin 1), −1.26 eV for O on H (−), −0.88 eV for the H vacancy (−), −2.57 eV for O on H (3−, spin 1), −1.30 eV for H on N (2−, spin 1), −1.64 eV for H on C (3−, spin 1), −0.54 eV for H on N (−, spin 1/2), −0.49 eV for N on O (−), −1.46 eV for N on O (3−, spin 1), −1.44 eV for O on N (3−, spin 1), −0.94 eV for the O vacancy (2−, spin 1), −1.71 eV for interstitial O (4−, spin 1), −1.69 eV for the C vacancy (4−, spin 1), −1.68 eV for the O vacancy (4−, spin 1), −1.19 eV for C on O (3−, spin 3/2), −0.53 eV for the C vacancy (2−), −0.22 eV for C on O (4−, spin 1), 0.12 eV for the C vacancy (−, spin 1/2), 0.61 eV for N on H (2−), 0.78 eV for interstitial C (2−, spin 1), 0.41 eV for N on H (−, spin 1/2), 1.14 eV for C on O (2−, spin 1), 1.75 eV for interstitial N (3−, spin 1), 1.76 eV for C on H (3−, spin 1), 0.87 eV for interstitial N (−), 1.38 eV for C on H (−), 1.49 eV for interstitial C (−, spin 1/2) and 1.76 eV for C on O (−, spin 1/2). Where a defect costs more at a greater charge, by these energies it never takes that charge with the Fermi level in the gap. For the O vacancy (−), a lower form of H on O (−) and O on C (2−) there is only a rough estimate from PBEsol, by which each would pin the Fermi level later. C on N (−) has 2 N at 1.19 to 1.29 Å, where N had 2 N at 1.13 to 1.23 Å.", "The C vacancy (2+), the C vacancy (+), the H vacancy (3+), the H vacancy (2+), the O vacancy (2+), the O vacancy (+), the N vacancy (3+), the N vacancy (2+), interstitial C (4+), interstitial C (3+), interstitial H (3+), interstitial H (2+), interstitial O (2+), interstitial O (4+), interstitial O (3+), interstitial N (3+), interstitial N (2+), C on H (3+), C on H (2+), C on O (4+), C on O (3+), C on N (3+), C on N (2+), H on C (3+), H on C (2+), H on O (3+), H on O (2+), H on N (4+), H on N (3+), O on C (2+), O on C (+), O on H (3+), O on H (2+), O on N (3+), O on N (2+), N on C (3+), N on C (2+), N on H (2+), N on H (+), N on O (3+) and N on O (2+) are left out, since each doesn't hold that charge here, and takes electrons from the valence band or from distant atoms. The C vacancy (3−), the H vacancy (3−), the H vacancy (2−), the O vacancy (3−), interstitial C (4−), interstitial C (3−), interstitial H (3−), interstitial H (2−), interstitial O (3−), interstitial N (2−), C on N (3−), C on N (2−), H on C (2−), H on O (3−), H on O (2−), H on N (4−), O on C (4−), O on C (3−), O on H (2−), O on N (2−), N on C (3−), N on C (2−), N on H (4−), N on H (3−) and N on O (2−) are left out, since each doesn't hold that charge here, and gives electrons to the conduction band or to distant atoms. H on N (3−) is left out, since it gave no energy, so a limit may in truth lie deeper in the gap. Whether a defect holds a charge was tested only in PBEsol or r²SCAN, so a state that is left out might be held with the Fermi level between r²SCAN's band edge and HSE06's. One of the runs for each of interstitial C (2+), interstitial N (+), H on O (+), O on C (2+), O on N (+), the C vacancy (2−), the O vacancy (2−, spin 1), the N vacancy (3−, spin 1), interstitial N (3−, spin 1), C on H (3−, spin 1), C on O (2−, spin 1), C on O (4−, spin 1), H on C (3−, spin 1), H on O (3−), H on N (2−, spin 1), H on N (4−), O on C (2−), O on H (3−, spin 1), O on N (3−, spin 1), N on C (3−) and N on H (2−) gave no usable energy, so a cheaper form may have been missed.", "The remaining notes are on the crystal's structure and ground state.", "The crystal's relaxation moved far from the starting structure.", "Its volume ends 8% smaller than in the measured structure from which it began. The calculation leaves out thermal and zero-point expansion."]}, "run_times": {"this_property": ["Our DFT code, r²SCAN single point (76 atoms, 12 k-points): 41 s on 4 vCPUs (Intel Xeon).", "Our DFT code, r²SCAN single point (76 atoms, 64 k-points): 64 s on 16 vCPUs (Intel Xeon).", "Our DFT code, r²SCAN single point with band energies, 4 runs (76 atoms): from 15 s (12 k-points, bands at 6 k-points) to 32 s (12 k-points, bands at 17 k-points) on 16 vCPUs (Intel Xeon), summing to 92 s.", "Our DFT code, HSE06 single point with band energies (76 atoms, 8 k-points, bands at 1 k-point): 2.8 min on 16 vCPUs (Intel Xeon).", "Our DFT code, r²SCAN DFPT Γ-point phonons, permittivity and Born charges with their ground state (76 atoms, 12 k-points, further k-points of its own for the field's response): 4.0 min on 16 vCPUs (Intel Xeon).", "pydefect, finite-size charge corrections, 502 runs: 1 to 5 s each on 4 vCPUs, summing to 24 min.", "Our DFT code, r²SCAN DFPT permittivity and Born charges with their ground state (76 atoms, 12 k-points, further k-points of its own for the field's response): 52 s on 16 vCPUs (Intel Xeon).", "Our DFT code, RPA@r²SCAN dielectric matrix at one q-point with its ground state (76 atoms, 2 k-points, 2,837 empty bands, 100 eV screening cutoff): 6.5 min on 16 vCPUs (Intel Xeon).", "Our DFT code, DD-RSH-CAM single point (76 atoms, 8 k-points): 4.0 min on 16 vCPUs (Intel Xeon).", "Our DFT code, DD-RSH-CAM's screened stand-in single point with band energies (76 atoms, 8 k-points, bands at 1 k-point): 6.3 min on 16 vCPUs (Intel Xeon).", "Its runs, timed or not, include those on the perfect crystal, and any on an element, but not those behind its hull of competing phases."]}}